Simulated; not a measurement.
{"series": "A surface atom desorbs with its end groups (the surface: bare InAs(110); the earlier steps: 1 × HX on one In; what leaves with it: X; the atom: In)", "what_changes": "the halogen X", "about": "These values are gathered from the members' own records, and the series may have further members that aren't given here. A pair of members is compared in the methods that have both. The methods disagree on it if two put it in opposite orders, each by more than any stated margin, and it's otherwise too close to tell if one is within that margin. Signs are counted likewise. A percentage is null where the mean size is within the margin. Agreement between methods doesn't show that they're right.", "quantities": [{"quantity": "the largest rise on the whole way from the reactants to the products, any desorption included, in eV", "methods_and_checks": ["Plane-wave PAW DFT on slabs in the DFT code, with no zero-point terms. A learned potential proposed the structures, r²SCAN+rVV10 converged them, and any other method is a single point on those. This sort of step hasn't been checked against measurements. Where 17 saddles from the same search were set against experiments, mostly for small molecules on silicon and metals, r²SCAN+rVV10's energy from the gas was off by 0.38 eV on average (70% of their mean size), and too low in 16. RPBE has no dispersion term, so can put a state that dispersion binds, as it does a large adsorbed molecule, far too high. The methods' agreement is therefore also counted without it."], "members": [{"member": "F", "r²SCAN+rVV10": 2.54, "HSE06-D3(BJ)": 2.7, "rev-vdW-DF2": 1.75, "RPBE": 1.33}, {"member": "Cl", "note": "No path was found."}, {"member": "Br", "r²SCAN+rVV10": 2.71, "HSE06-D3(BJ)": 2.98, "rev-vdW-DF2": 1.94, "RPBE": 1.68}], "agreement": {"margin": 0.03, "all methods but RPBE": {"on_each_member's_sign": {"agree": 2, "disagree": 0}, "on_each_pair's_order": {"agree": 1, "disagree": 0}}, "all methods": {"on_each_member's_sign": {"agree": 2, "disagree": 0}, "on_each_pair's_order": {"agree": 1, "disagree": 0}}, "HSE06-D3(BJ) against r²SCAN+rVV10": {"on_each_member's_sign": {"agree": 2, "disagree": 0}, "on_each_pair's_order": {"agree": 1, "disagree": 0}, "mean_difference": 0.215, "mean_absolute_difference_as_percent_of_the_mean_size": 8.2, "mean_absolute_difference_in_changes_between_members_as_percent_of_their_mean_size": 64.7}, "rev-vdW-DF2 against r²SCAN+rVV10": {"on_each_member's_sign": {"agree": 2, "disagree": 0}, "on_each_pair's_order": {"agree": 1, "disagree": 0}, "mean_difference": -0.78, "mean_absolute_difference_as_percent_of_the_mean_size": 29.7, "mean_absolute_difference_in_changes_between_members_as_percent_of_their_mean_size": 11.8}, "RPBE against r²SCAN+rVV10": {"on_each_member's_sign": {"agree": 2, "disagree": 0}, "on_each_pair's_order": {"agree": 1, "disagree": 0}, "mean_difference": -1.12, "mean_absolute_difference_as_percent_of_the_mean_size": 42.7, "mean_absolute_difference_in_changes_between_members_as_percent_of_their_mean_size": 105.9}}}, {"quantity": "the reaction energy, in eV", "methods_and_checks": ["Plane-wave PAW DFT on slabs in the DFT code, with no zero-point terms. A learned potential proposed the structures, r²SCAN+rVV10 converged them, and any other method is a single point on those. This sort of step hasn't been checked against measurements. Where 17 saddles from the same search were set against experiments, mostly for small molecules on silicon and metals, r²SCAN+rVV10's energy from the gas was off by 0.38 eV on average (70% of their mean size), and too low in 16. RPBE has no dispersion term, so can put a state that dispersion binds, as it does a large adsorbed molecule, far too high. The methods' agreement is therefore also counted without it."], "members": [{"member": "F", "r²SCAN+rVV10": 2.54, "HSE06-D3(BJ)": 2.7, "rev-vdW-DF2": 1.75, "RPBE": 1.25}, {"member": "Cl", "r²SCAN+rVV10": 2.67, "HSE06-D3(BJ)": 2.91, "rev-vdW-DF2": 1.91, "RPBE": 1.26, "ωB97M-V": 2.81}, {"member": "Br", "r²SCAN+rVV10": 2.71, "HSE06-D3(BJ)": 2.98, "rev-vdW-DF2": 1.94, "RPBE": 1.25}], "agreement": {"margin": 0.03, "all methods but RPBE": {"on_each_member's_sign": {"agree": 3, "disagree": 0}, "on_each_pair's_order": {"agree": 2, "disagree": 0, "too_close_to_tell": 1}}, "all methods": {"on_each_member's_sign": {"agree": 3, "disagree": 0}, "on_each_pair's_order": {"agree": 0, "disagree": 0, "too_close_to_tell": 3}}, "HSE06-D3(BJ) against r²SCAN+rVV10": {"on_each_member's_sign": {"agree": 3, "disagree": 0}, "on_each_pair's_order": {"agree": 3, "disagree": 0}, "mean_difference": 0.223, "mean_absolute_difference_as_percent_of_the_mean_size": 8.5, "mean_absolute_difference_in_changes_between_members_as_percent_of_their_mean_size": 64.7}, "rev-vdW-DF2 against r²SCAN+rVV10": {"on_each_member's_sign": {"agree": 3, "disagree": 0}, "on_each_pair's_order": {"agree": 2, "disagree": 0, "too_close_to_tell": 1}, "mean_difference": -0.773, "mean_absolute_difference_as_percent_of_the_mean_size": 29.3, "mean_absolute_difference_in_changes_between_members_as_percent_of_their_mean_size": 17.6}, "RPBE against r²SCAN+rVV10": {"on_each_member's_sign": {"agree": 3, "disagree": 0}, "on_each_pair's_order": {"agree": 0, "disagree": 0, "too_close_to_tell": 3}, "mean_difference": -1.39, "mean_absolute_difference_as_percent_of_the_mean_size": 52.5, "mean_absolute_difference_in_changes_between_members_as_percent_of_their_mean_size": 100.0}}}]}